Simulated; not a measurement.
{"formula": "Ir7Zn", "space_group": "Fm-3m", "property": "Mössbauer parameters", "of": {"nucleus": "193Ir"}, "method": {"name": "r²SCAN", "program": "dft", "known_error": "These runs use's own PAW data, which differ from the ground state's."}, "notes": ["Spin–orbit coupling is left out, which can move the gradients at and beside Ir. In our tests it moved some heavy elements' by next to nothing, and Bi's in Bi₂Se₃ by over half.", "The line was fitted to shifts from −2.26 to +0.26 mm/s, so one outside that range may be further off."], "caution": "Some of these results are doubtful; see the notes after them.", "values": {"sites": {"Ir1": {"isomer_shift_mm_per_s": 0.29, "quadrupole_splitting_mm_per_s": 0}, "Ir2": {"isomer_shift_mm_per_s": 0.03, "quadrupole_splitting_mm_per_s": 1.45, "Vzz_1e21_V_per_m2": 9.27, "asymmetry": 0.29, "Vzz_axis": "along ⟨110⟩ (towards a neighbouring Ir)"}}, "mean_isomer_shift_mm_per_s": 0.07}, "structure": {"cell": {"a": 7.674}, "sites": [["Ir", "4a", 0, 0, 0], ["Ir", "24d", 0, 0.25, 0.25], ["Zn", "4b", 0.5, 0.5, 0.5]], "relaxed_in": "r²SCAN", "starting_structure": "a calculated one from the Alexandria database"}, "ground_state": {"method": "r²SCAN", "program": "dft", "energy_above_hull_meV_per_atom": 16, "magnetic_order": "none"}, "notes_on_the_results": {"notes": ["The parameters are for atoms at rest. Velocities are for the γ ray of 73 keV. The splitting has the sign of eQVzz, for the ground level's tabulated quadrupole moment Q of +751 mb (Stone, IAEA, INDC(NDS)-0833, 2021). A site's number counts its element's sites in the structure's order.", "At Ir2, a coarser mesh of k-points changes the quadrupole splitting by 0.08 mm/s.", "By Löwdin's projections in the DFT code, Ir1's d orbitals hold 7.84 electrons; Ir2's d orbitals hold 7.95 electrons, and dxy + dx²−y² − (dxz + dyz)/2 − dz² is +0.20, with z along the axis of Vzz. These counts move charge from anions to cations, so they compare only between sites with like neighbours, and to about 0.03 electron. A positive imbalance makes Vzz more positive, but uneven p orbitals, which aren't counted, often outweigh it.", "The isomer shift is against Ir metal, from the density at the nucleus by a straight line that is fitted to the measured shifts of 7 sites. So few sites make the known error itself unsure, and five of them are complex ions, which we calculated in salts of our own choice."]}, "run_times": {"this_property": ["r²SCAN single point with electric field gradients (8 atoms, 15×15×15 k-mesh): 49 s on 4 vCPUs (Intel Xeon).", "r²SCAN single point with electric field gradients on a coarser k-mesh as a check (8 atoms, 12×12×12 k-mesh): 26 s on 4 vCPUs (Intel Xeon).", "r²SCAN single point (8 atoms, 9×9×9 k-mesh): 11 s on 4 vCPUs (AMD EPYC).", "Together these used 5.7 vCPU-minutes."]}}